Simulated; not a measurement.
{"formula": "Nb12MoO33", "space_group": "P1", "property": "Pockels effect", "method": {"name": "r²SCAN perturbation theory for χ⁽²⁾, the Raman tensors, the Born charges and the vibrations at Γ, in a clamped cell at 0 K and at low optical frequency", "program": "The DFT code, with our own scripts for combining those by Veithen, Gonze and Ghosez's formula", "known_error": "In our tests on ten bulk crystals with gaps over 1.5 eV in r²SCAN, a main entry was typically 16% from the measured one and 0.6 to 1.3 times it, but three or four times off against films of AlN and GaN, and other entries were rougher."}, "notes": ["r is in Voigt's notation, with x along a and y in the plane of a and b. Symmetry gives the entries that aren't listed, and all change sign in the inverted crystal.", "Each largest value is over all polarisations of the light and directions of the field. The field's sense, which isn't given, is the one that makes r positive, and its parts' signs follow that.", "A field E changes the refractive index n by −n³rE/2.", "The electrons' and the ions' parts are given for the six largest entries only.", "The remaining notes are on the crystal's structure and ground state.", "The gap in r²SCAN is typically 20 to 30% too narrow, by our tests."], "structure": {"cell": {"a": 3.822, "b": 11.373, "c": 15.068, "alpha": 83.55, "beta": 82.77, "gamma": 80.34}, "sites": [["Nb", "1a", 0, 0, 0], ["Nb", "1a", 0.0145, 0.2375, 0.6678], ["Nb", "1a", 0.0901, 0.4723, 0.3324], ["Nb", "1a", 0.1669, 0.9077, 0.7603], ["Nb", "1a", 0.2147, 0.1429, 0.4242], ["Nb", "1a", 0.3398, 0.8138, 0.5188], ["Nb", "1a", 0.6001, 0.7538, 0.0548], ["Nb", "1a", 0.7091, 0.4247, 0.1494], ["Nb", "1a", 0.7624, 0.66, 0.8134], ["Nb", "1a", 0.8244, 0.0953, 0.2413], ["Nb", "1a", 0.9137, 0.3302, 0.9059], ["Nb", "1a", 0.9329, 0.5676, 0.5737], ["Mo", "1a", 0.2133, 0.7838, 0.2868], ["O", "1a", 0.0124, 0.5293, 0.4425], ["O", "1a", 0.0357, 0.6541, 0.2727], ["O", "1a", 0.0713, 0.8041, 0.0556], ["O", "1a", 0.0872, 0.9426, 0.883], ["O", "1a", 0.1118, 0.063, 0.7119], ["O", "1a", 0.1369, 0.1846, 0.5365], ["O", "1a", 0.1607, 0.3093, 0.3679], ["O", "1a", 0.186, 0.4379, 0.1839], ["O", "1a", 0.2427, 0.7079, 0.8065], ["O", "1a", 0.2588, 0.8481, 0.6356], ["O", "1a", 0.2863, 0.9663, 0.4627], ["O", "1a", 0.3126, 0.0914, 0.2777], ["O", "1a", 0.3799, 0.3329, 0.918], ["O", "1a", 0.417, 0.6125, 0.5575], ["O", "1a", 0.4318, 0.7525, 0.3849], ["O", "1a", 0.4981, 0.8151, 0.1888], ["O", "1a", 0.5147, 0.9551, 0.0162], ["O", "1a", 0.5484, 0.2347, 0.6557], ["O", "1a", 0.6109, 0.4762, 0.2959], ["O", "1a", 0.6429, 0.6013, 0.1109], ["O", "1a", 0.6713, 0.7195, 0.938], ["O", "1a", 0.6868, 0.8597, 0.7672], ["O", "1a", 0.7386, 0.1297, 0.3897], ["O", "1a", 0.7663, 0.2583, 0.2058], ["O", "1a", 0.7888, 0.383, 0.0371], ["O", "1a", 0.8172, 0.5047, 0.8618], ["O", "1a", 0.8427, 0.625, 0.6906], ["O", "1a", 0.8617, 0.7635, 0.518], ["O", "1a", 0.8921, 0.9135, 0.3009], ["O", "1a", 0.9134, 0.0383, 0.1312], ["O", "1a", 0.9413, 0.1583, 0.9605], ["O", "1a", 0.9638, 0.2838, 0.7869], ["O", "1a", 0.9897, 0.4093, 0.6131]], "relaxed_in": "r²SCAN", "starting_structure": "a guess, made by putting other elements into another crystal's structure, and relaxing or resizing it with learned potentials"}, "values": {"largest_r_pm_per_V": 0.84, "largest_n3r_pm_per_V": 9.95, "largest_n3r_over_the_permittivity_along_the_field_pm_per_V": 0.22, "of_the_largest_r": {"light_polarised": "at θ = 25° from z and φ = 93° from x", "field": "along a", "electrons_part_pm_per_V": 0.06, "ions_part_pm_per_V": 0.78, "clamped_permittivity_along_the_field": 46.3, "vibrations_that_give_most": [{"frequency_cm-1": 188, "part_pm_per_V": 0.99, "kinetic_energy": "72% on O and 26% on Nb"}]}, "r_pm_per_V": {"r31": -0.59, "r41": -0.54, "r62": -0.37, "r53": 0.36, "r21": 0.34, "r11": -0.23, "r63": 0.11, "r52": 0.08, "r61": 0.05, "r12": 0.03, "r42": 0.02, "r32": -0.02, "r51": -0.01, "r43": 0.01, "r13": 0.01, "r22": -0.01, "r23": -0.01, "r33": 0.0}, "electrons_parts_pm_per_V": {"r31": -0.11, "r41": 0.02, "r62": 0.11, "r53": -0.11, "r21": 0.11, "r11": -0.01}, "ions_parts_pm_per_V": {"r31": -0.48, "r41": -0.56, "r62": -0.48, "r53": 0.47, "r21": 0.23, "r11": -0.22}, "refractive_indices_for_light_polarised": {"at θ = 74° from z and φ = −167° from x": 2.25, "at θ = 76° from z and φ = −73° from x": 2.252, "at θ = 22° from z and φ = 56° from x": 2.283}}, "ground_state": {"method": "r²SCAN", "program": "dft", "energy_above_hull_meV_per_atom": 0, "magnetic_order": "none"}, "notes_on_the_results": {"notes": ["The electrons' response keeps r²SCAN's own gap, which is about 2.5 eV on its k-mesh, though a mesh can miss the band edges. The cell is clamped, as above its acoustic resonances, so the part that a piezoelectric strain adds is left out.", "An assumed error of 0.06 eV/Å² in the force constants could change the largest r by about 0.12 pm/V.", "The product n³r is largest for about the same light and field as r.", "The ratio of n³r to the clamped permittivity along the field is largest for about the same light and field as r."]}, "run_times": {"this_property": ["r²SCAN DFPT Raman tensors and χ⁽²⁾ with their ground state (46 atoms, 24 k-points, further k-points of its own for the field's response): 27 min on 16 vCPUs (Intel Xeon).", "r²SCAN DFPT Γ-point phonons, permittivity and Born charges with their ground state (46 atoms, 28 k-points, further k-points of its own for the field's response): 17 min on 16 vCPUs (Intel Xeon).", "Together these used 12 vCPU-hours."]}}